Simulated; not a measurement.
{"formula": "CmCl3", "space_group": "P6_3/m", "property": "band gap and magnetic moments under pressure", "method": {"name": "r²SCAN, from cells of slightly less and more volume with the shape and atoms relaxed, at 0 K", "program": "dft", "known_error": "In our tests of r²SCAN on nine mostly stiff crystals without moments, the gap's dE/d ln V was on average 1.0 eV from the measured one and its dE/dP 7 meV per GPa, though a soft crystal's error per GPa can be many times that, and those tests say nothing of a magnet's slopes."}, "notes": ["The slopes leave out spin–orbit coupling, which can change them.", "The remaining notes are on the crystal's structure and ground state.", "Nearly all the compounds of Cm from which the hull is built are copies of like elements' compounds, so a missing competing phase is likelier than usual.", "The gap of a halide in r²SCAN is typically 25 to 35% too narrow, by our tests.", "With spin–orbit coupling a gap in r²SCAN is usually too narrow, so it needn't be nearer the real one than the gap without.", "r²SCAN can choose the wrong magnetic order, or give one to a crystal that really has none."], "caution": "Some of these results are doubtful; see the notes after them.", "structure": {"cell": {"a": 7.446, "c": 4.196}, "sites": [["Cm", "2c", "1/3", "2/3", 0.25], ["Cl", "6h", 0.3902, 0.0869, 0.25]], "relaxed_in": "r²SCAN", "starting_structure": "a measured one from the Crystallography Open Database"}, "values": {"gap_slope_with_pressure_meV_per_GPa": 60.9, "gap_slope_with_log_volume_eV": -2.27, "least_direct_gap_slope_with_log_volume_eV": null, "log_moment_slope_with_log_volume": 0.01, "hydrostatic_bulk_modulus_GPa": 37.3}, "ground_state": {"method": "r²SCAN", "program": "dft", "energy_above_hull_meV_per_atom": 0, "band_gap_eV": 3.85, "band_gap_with_spin_orbit_eV": 3.54, "magnetic_order": "antiferromagnetic"}, "notes_on_the_results": {"notes": ["With 2% less and more volume (steps of 0.02 in ln V), and the shape and atoms relaxed, in the same magnetic order, the pressure changes by +0.80 and −0.69 GPa, which is a bulk modulus of 37.3 GPa. Each 1% of volume changes a by 0.52% and c by −0.03%.", "The r²SCAN gap changes by +46 meV when squeezed and by −45 meV when stretched, so dE/d ln V is −2.27 eV and dE/dP is 60.9 meV per GPa.", "The least direct gap changes by +32 meV when squeezed and by −50 meV when stretched. Those make no single slope. The squeezed side alone gives a dE/d ln V of −1.62 eV and the stretched side −2.50, and neither counts as a result.", "The integral of the spin density's size, which is 1.77 μB per atom, changes by −0.02% when squeezed and by +0.02% when stretched, so d ln m/d ln V is 0.01."]}, "run_times": {"this_property": ["r²SCAN relaxation in a fixed cell, 5 runs (16 atoms, 5×5×5 k-mesh, spin-polarised): from 36 s (2 steps) to 59 s (3 steps) on 16 vCPUs, summing to 3.7 min.", "r²SCAN single point with band energies, 3 runs (16 atoms, 5×5×5 k-mesh, bands at 16 k-points, spin-polarised): 16 to 19 s each on 16 vCPUs (AMD EPYC), summing to 54 s.", "Together these used 73 vCPU-minutes."]}}